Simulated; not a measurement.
{"defect": "a vacancy of O", "passivant": "2 N in place of 2 O beside it", "place": "1.2 Å into the amorphous Al₂O₃ from interface 1, amorphous Al₂O₃ under amorphous SiO₂", "stack": "amorphous Al₂O₃ on amorphous SiO₂", "series": ["the passivants of one O vacancy (at O118, a vacancy of O) in a stack of amorphous Al₂O₃ on amorphous SiO₂, by the passivant"], "model": "The clean cell has 235 atoms and is 11.0 × 11.0 Å in the plane. It repeats 11 Å of amorphous Al₂O₃ and 13 Å of amorphous SiO₂, with no vacuum. The periodic stack has 11 Å of amorphous Al₂O₃ and 13 Å of amorphous SiO₂, with two abrupt interfaces and no hydrogen. Both glasses were melted and quenched together, with walls to keep their cations from mixing, on the learned potential NEP89, and then annealed on the learned potential PET-MAD, while a restraint kept the layers from polarising along the normal. This one was chosen from 8 that r²SCAN relaxed, by their energies, gaps, built-in fields and odd coordinations. r²SCAN aged it by keeping whichever of 140 local disturbances lowered it, and relaxed its atoms and its period at a fixed area. It is one model of many possible local structures.", "method": "Plane-wave PAW DFT in our DFT code, with waves that fade out about a cutoff of 510 eV and end at 561, the one k-point (¼, ¼, ¼) and 0.01 eV of Gaussian smearing. The meta-GGA r²SCAN and the screened hybrid HSE06 each relaxed all the atoms, at a fixed lattice. The learned potential PET-MAD, which knows no charge, relaxed 50 starts of the bare defect and 134 with the passivant, and proposed their forms. Rough neutral single points, and then the relaxed states' orbitals, suggested which charges could be stable with the Fermi level between about -0.5 and 7.0 eV on HSE06's scale below. No charge past ±4 was tried, nor past ±2 in a cell that differs from the clean one only by an O atom or an added H. r²SCAN relaxed the likeliest forms, and any that were built by rule, with the charge +2, +1, 0 or −1 when bare and +4, +3, +2, +1, 0, −1, −2, −3 or −4 with the passivant. In each charge that the bare defect or the passivated one held, it also relaxed any new form among the lowest two that another learned potential found from those forms and 32 or more distortions. For the bare and the passivated defect that search had two rounds, whose starts and forms are counted together, repeats included. The second had more and other distortions, and handed up to twice as many forms to r²SCAN. In the end, in the model of the images, one Gaussian and its dipole were replaced, unless that gave a lower energy, by three Gaussian charges of either sign, at the defect's centre and 4 Å above and below it, which add up to its own and are fitted to the far atoms' potential. The forms were then ranked again. HSE06 relaxed the lowest of them, and further starts. Each charge's lowest state was then solved again with a free spin and a search for lower electronic states. A charge counts only if it stays at the defect, and its periodic images are removed by this study's own solution of Komsa and Pasquarello's model for layered dielectrics. The single points are only of the charges that HSE06 holds. So small a cell can't show a shallow level. A layer's band edges are calculated apart, in the same functional on a k-mesh, and lined up by the potential at its inner atoms. They are the bulk material's, and lack a thin layer's confinement, though a monolayer's are those of the lone sheet. A crystal's have r²SCAN's shift from spin–orbit coupling, which nothing else has, and a glass's lie in the tails of its bands. No energy has vibrations or temperature.", "known_errors": "Against 10 measured activation energies of H₂'s reaction with dangling bonds and of the H's loss, with zero-point terms, HSE06 was 0.35 eV off on average (16% of their size). That missed our marks, but beat predicting no change between like cases. The others' mean misses were: HISS 0.36 eV (17%), r²SCAN 0.39 eV (18%). At the Si and Ge of a channel, its barriers counted from H₂ in the gas were on average 0.33 eV too low (21%), and its energies to free an H atom 0.48 eV too high (18%). Some of the measured barriers count from H₂ dissolved in the oxide, which could move that first error by 0.1 eV (6%) either way. Those are all in Si, SiGe, SiC or SiO₂, and no other material's, passivant's or step's energy was checked. r²SCAN's anharmonic X–H stretches were on average 2.6% from 12 measured ones, some of them on free surfaces. That failed our check, as it did no better between like cases than predicting no change. Against 10 measured levels of dangling bonds at Si and SiC under SiO₂, HSE06 was 0.58 eV off on average (28% of the gap). That failed our check, as it did no better between like cases than predicting no change. On Si its +1/0 levels were on average 0.31 eV too low (28%), and its 0/−1 levels 0.13 eV too high (12%). On SiC those of a C adatom over a second-layer C, which may not be the measured centre, were 2.01 eV too high (62%). Against 46 measured levels of main-group defects in bulk crystals, placed in the middle of such stacks' channels, HSE06 gave a value for 43, and was 0.13 eV off on average (7% of the gap). That missed our marks, but beat predicting no change between like cases. Against 24 measured levels of transition metals placed likewise, HSE06 was 0.18 eV off on average (13% of the gap). That passed our check. Against 9 measured levels in insulators, which are less surely assigned, HSE06 gave a value for 7, and was 0.54 eV off on average (8% of the insulator's calculated gap), mostly too low. That missed our marks, but beat predicting no change between like cases. Against 36 measured valence offsets at insulators, HSE06 was 0.73 eV off on average (36% of their size), mostly too low. That missed our marks, but beat predicting no change between like cases. HSE06's isotropic hyperfine couplings were a median of 22% from 9 measured ones. That missed our marks, but beat predicting no change between like cases. A 4×4 k-mesh moved r²SCAN's formation energies of seven defects by up to 0.03 eV (about 1%) in a stack on Si that is 12 Å wide, and a Si vacancy's by 0.18 eV (about 5%) in one of 11 Å. The search for forms had one round unless the method says two, and it can miss a lower one, above all in a glass. After one round, a harder search put some charge over 0.1 eV lower in r²SCAN in 18 of 70 random defects, by 0.55 eV on average (19% of those formation energies) and up to 1.3. After two, a third round did so in 8 of 50 others, by 0.47 eV on average (23% of those formation energies) and up to 1.0. A state with fewer than two unpaired electrons had our DFT code's light search for lower electronic states, and its standard one lowered none of 180 such states. In 139 defects, VASP's r²SCAN levels on the same structures differed by 0.02 eV on average (0.8% of the first layer's HSE06 gap). In 73 cases drawn at random, a wider search from another seed found a passivated form over 0.1 eV lower in r²SCAN for 21, by up to 3.44 eV (74% of its binding energy). In 69 cases, VASP's r²SCAN binding energy on the same structures differed by 0.03 eV on average (0.5%).", "notes": ["Bare: In r²SCAN charge +2 lies 0.68 eV lower, by its relaxation alone, once the defect has moved to a site nearby, which isn't counted here.", "Bare: In HSE06 these atoms have left their sites in the clean stack, by up to 1.9 Å: in charge +2, Al8. The energies and levels of such a charge include that rearrangement.", "Bare: No vacancy was annealed. An ionic glass can close up around an ionised one, so charge +2 may reach lower forms, which would raise its levels. In two bulk cells of amorphous IGZO, anneals gained 0.5 to 0.9 eV, though much of that may have been the glass's own ageing.", "With the passivant: In HSE06 these atoms have left their sites in the clean stack, by up to 2.4 Å: in charge 0, −1 and −2, Al4, Al8, Al52, O73 and O178; in charge −3 and −4, Al4, Al8, Al52 and O178. The energies and levels of such a charge include that rearrangement.", "With the passivant: In charge −3 the atoms ended in different forms in HSE06 and r²SCAN, so part of their difference is one of structure.", "With the passivant: In HSE06's charge +1, 0, −1, −2, −3 and −4 the stack has rebonded well beyond the defect, and an atom over 5 Å away has moved by over 1 Å. Its energy and levels include that rearrangement.", "With the passivant: In HSE06 the far atoms' potential fits the model of charge −1, −2, −3 and −4 poorly, so its correction is less sure.", "With the passivant: A level within about 1 eV of an edge of amorphous Al₂O₃ may be that of a carrier which the glass traps by itself, beside the defect.", "With the passivant: At a level outside the gap of amorphous Al₂O₃, one of the two charges would in time give its carrier to those bands. It stays at the defect here, since this thin cell's gap is wider or its own atoms hold it."], "conventions": "Edges, levels and orbitals count from each functional's own valence edge of amorphous Al₂O₃, where that layer comes nearest to the bare defect. A built-in field makes that edge vary with depth, which moves any energy that changes the charge. A binding energy is what it takes to remove the passivant, and a reaction energy is negative where passivation gives energy off. An energy at an edge or at mid-gap has the Fermi level there in amorphous Al₂O₃, and each defect in its lowest held charge. Atoms keep their numbers in the clean stack, added ones follow those, and z runs across the layers. Each near atom is at its periodic image nearest the defect, so a bond may cross the cell's edge. An IAO charge is an atom's charge in our DFT code's intrinsic atomic orbitals.", "band_edges_eV": {"HSE06": {"amorphous Al₂O₃": {"valence": 0.0, "conduction": 5.44}, "amorphous SiO₂": {"valence": -0.52, "conduction": 6.95}}, "HISS": {"amorphous Al₂O₃": {"valence": 0.0, "conduction": 6.51}, "amorphous SiO₂": {"valence": -0.51, "conduction": 8.03}}, "TASK": {"amorphous Al₂O₃": {"valence": 0.0, "conduction": 6.12}, "amorphous SiO₂": {"valence": -0.52, "conduction": 7.97}}, "r²SCAN": {"amorphous Al₂O₃": {"valence": 0.0, "conduction": 4.37}, "amorphous SiO₂": {"valence": -0.51, "conduction": 5.85}}}, "reaction_energy_at_mid-gap_eV": {"exchanging atoms with N₂ molecules and O₂ molecules": {"HSE06": 6.47, "HISS": 7.08, "r²SCAN": 5.92}}, "effect on the gap of amorphous Al₂O₃": {"bare, it has a deep level in the gap; with the passivant, it has a deep level in the gap, though the search didn't reach charge +5, which may be lower": ["HSE06", "HISS", "TASK", "r²SCAN"]}, "agreement_of_the_functionals": {"all_give_the_reaction_with_the_elements_one_sign": true}, "bare_at_mid-gap_in_HSE06": [{"charge": "+2", "net_spin_moment_mu_B": 0, "atoms": [{"atom": "Al11", "bonds_angstrom": {"O57": 1.68, "O60": 1.78, "O64": 1.845, "O121": 1.892}, "bond_angles_degrees": [91.3, 103.9, 105.8, 112.9, 113.9, 127.7], "iao_charge": 1.38, "iao_charge_in_the_clean_stack": 1.37}, {"atom": "Al22", "bonds_angstrom": {"O77": 1.707, "O129": 1.781, "O219": 1.789, "O121": 1.922}, "bond_angles_degrees": [90.7, 94.3, 96.6, 108.6, 117.9, 144.0], "iao_charge": 1.39, "iao_charge_in_the_clean_stack": 1.31}, {"atom": "Al8", "bonds_angstrom": {"O125": 1.76, "O178": 1.824, "O207": 1.84, "O58": 1.916, "O218": 2.027}, "iao_charge": 1.31, "iao_charge_in_the_clean_stack": 1.31}, {"atom": "Al4", "bonds_angstrom": {"O171": 1.683, "O218": 1.859, "O224": 1.871, "O207": 1.912, "O196": 2.228}, "iao_charge": 1.4, "iao_charge_in_the_clean_stack": 1.36}, {"atom": "O178", "bonds_angstrom": {"Al8": 1.824, "Al52": 1.845, "Al13": 1.867}, "bond_angles_degrees": [105.1, 121.8, 133.1], "iao_charge": -0.88, "iao_charge_in_the_clean_stack": -0.91}, {"atom": "O77", "bonds_angstrom": {"Si148": 1.591, "Al22": 1.707}, "bond_angles_degrees": [119.5], "iao_charge": -0.96, "iao_charge_in_the_clean_stack": -0.9}, {"atom": "O116", "bonds_angstrom": {"Al52": 1.738, "Al9": 1.872, "Al47": 1.921}, "bond_angles_degrees": [87.9, 109.0, 162.8], "iao_charge": -0.89, "iao_charge_in_the_clean_stack": -0.86}, {"atom": "Al23", "bonds_angstrom": {"O98": 1.729, "O75": 1.733, "O94": 1.77, "O218": 1.854}, "bond_angles_degrees": [88.7, 102.0, 103.6, 112.4, 118.8, 126.9], "iao_charge": 1.35, "iao_charge_in_the_clean_stack": 1.32}], "distances_across_the_defect_angstrom": {"Al11–Al22": 3.38, "Al11–Al8": 4.18, "Al22–Al8": 4.67}, "new_bonds_angstrom": {"Al4–O196": 2.23, "Al8–O58": 1.92, "Al8–O218": 2.03, "Al11–O121": 1.89, "Al13–O178": 1.87}, "broken_bonds_angstrom": {"Al4–O178": 2.99, "Al8–O77": 4.0, "Al8–O116": 3.41, "Al23–O58": 2.54}, "largest_move_of_a_host_atom_angstrom": {"within 5 Å": 1.9, "beyond": 0.64}, "included_correction_for_periodic_images_eV": 0.69}], "passivated_in_HSE06": [{"charge": "+3", "net_spin_moment_mu_B": 1, "atoms": [{"atom": "N236", "bonds_angstrom": {"O121": 1.542, "Si148": 1.81, "Al22": 2.019, "Al8": 2.066}, "bond_angles_degrees": [60.8, 103.1, 114.2, 116.6, 121.0, 121.3], "iao_charge": -0.64}, {"atom": "N237", "bonds_angstrom": {"Al11": 1.911, "Al32": 1.955, "Al30": 1.987}, "bond_angles_degrees": [105.7, 117.1, 135.9], "iao_charge": -0.72}, {"atom": "Al11", "bonds_angstrom": {"O57": 1.687, "O64": 1.792, "O128": 1.906, "N237": 1.911}, "bond_angles_degrees": [91.2, 95.5, 116.0, 116.9, 117.0, 122.3], "iao_charge": 1.34, "iao_charge_in_the_clean_stack": 1.37}, {"atom": "Al22", "bonds_angstrom": {"O219": 1.783, "O129": 1.786, "O121": 1.847, "O54": 1.95, "N236": 2.019}, "iao_charge": 1.38, "iao_charge_in_the_clean_stack": 1.31}, {"atom": "Al8", "bonds_angstrom": {"O125": 1.798, "O178": 1.834, "O207": 1.837, "O116": 1.977, "N236": 2.066}, "iao_charge": 1.3, "iao_charge_in_the_clean_stack": 1.31}, {"atom": "Al37", "bonds_angstrom": {"O101": 1.685, "O221": 1.795, "O99": 1.821, "O100": 1.846}, "bond_angles_degrees": [84.2, 93.2, 94.3, 123.2, 124.3, 126.7], "iao_charge": 1.39, "iao_charge_in_the_clean_stack": 1.35}, {"atom": "O197", "bonds_angstrom": {"Si155": 1.633, "Al27": 1.711}, "bond_angles_degrees": [162.5], "iao_charge": -0.93, "iao_charge_in_the_clean_stack": -0.89}], "distances_across_the_defect_angstrom": {"Al22–Al8": 3.48, "Al11–Al22": 4.62, "Al11–Al8": 4.68}, "new_bonds_angstrom": {"Al3–O74": 2.14, "Al8–N236": 2.07, "Al11–O128": 1.91, "Al11–N237": 1.91, "Al22–O54": 1.95, "Al22–N236": 2.02, "Al30–O72": 2.13, "Al30–N237": 1.99, "Al32–N237": 1.95, "O121–N236": 1.54, "Si148–N236": 1.81}, "broken_bonds_angstrom": {"Al37–O197": 2.93}, "largest_move_of_a_host_atom_angstrom": {"within 5 Å": 1.37, "beyond": 0.46}, "hirshfeld_spins": {"N237": 0.77}, "hyperfine_couplings_MHz": [{"atom": "N237", "isotope": "N-14", "isotropic": 23.3, "principal_values": [-16.2, -15.8, 101.7]}, {"atom": "Al11", "isotope": "Al-27", "isotropic": -39.2, "principal_values": [-41.3, -38.9, -37.4]}, {"atom": "Al32", "isotope": "Al-27", "isotropic": -35.3, "principal_values": [-36.8, -35.3, -33.9]}, {"atom": "Al30", "isotope": "Al-27", "isotropic": -22.8, "principal_values": [-24.3, -23.7, -20.5]}], "localised_orbitals": [{"eV": -1.82, "spin": "up", "filling": 1.0, "share_on_the_near_atoms": 0.55, "largest_shares": {"N236": 0.28, "O129": 0.09, "O121": 0.07}}, {"eV": -1.82, "spin": "down", "filling": 1.0, "share_on_the_near_atoms": 0.57, "largest_shares": {"N236": 0.29, "O129": 0.09, "O121": 0.07}}, {"eV": 1.34, "spin": "down", "filling": 0.0, "share_on_the_near_atoms": 0.88, "largest_shares": {"N237": 0.72}}, {"eV": 4.24, "spin": "up", "filling": 0.0, "share_on_the_near_atoms": 0.66, "largest_shares": {"N236": 0.21, "O121": 0.16, "Al22": 0.07}}, {"eV": 4.26, "spin": "down", "filling": 0.0, "share_on_the_near_atoms": 0.69, "largest_shares": {"N236": 0.24, "O121": 0.18, "Al22": 0.07}}], "included_correction_for_periodic_images_eV": 1.33}, {"charge": "+2", "net_spin_moment_mu_B": 0, "atoms": [{"atom": "N236", "bonds_angstrom": {"O121": 1.54, "Si148": 1.813, "Al22": 2.029, "Al8": 2.069}, "bond_angles_degrees": [61.5, 103.3, 114.9, 117.3, 120.3, 120.8], "iao_charge": -0.64}, {"atom": "N237", "bonds_angstrom": {"Al30": 1.878, "Al11": 1.89, "Al32": 1.894, "Al31": 2.152}, "bond_angles_degrees": [86.7, 99.4, 100.3, 107.0, 133.5, 136.0], "iao_charge": -1.1}, {"atom": "Al11", "bonds_angstrom": {"O57": 1.693, "O64": 1.761, "N237": 1.89, "O128": 1.962}, "bond_angles_degrees": [85.5, 94.3, 112.2, 116.8, 118.5, 131.2], "iao_charge": 1.32, "iao_charge_in_the_clean_stack": 1.37}, {"atom": "Al22", "bonds_angstrom": {"O219": 1.776, "O129": 1.787, "O121": 1.873, "O54": 1.936, "N236": 2.029}, "iao_charge": 1.38, "iao_charge_in_the_clean_stack": 1.31}, {"atom": "Al8", "bonds_angstrom": {"O125": 1.801, "O178": 1.811, "O207": 1.836, "O116": 2.011, "N236": 2.069}, "iao_charge": 1.3, "iao_charge_in_the_clean_stack": 1.31}, {"atom": "Al30", "bonds_angstrom": {"O177": 1.725, "O96": 1.802, "O175": 1.802, "N237": 1.878}, "bond_angles_degrees": [98.8, 103.4, 104.0, 112.0, 117.8, 121.4], "iao_charge": 1.28, "iao_charge_in_the_clean_stack": 1.33}, {"atom": "O194", "bonds_angstrom": {"Al2": 1.672, "Al13": 1.679}, "bond_angles_degrees": [151.2], "iao_charge": -0.94, "iao_charge_in_the_clean_stack": -0.9}, {"atom": "Al37", "bonds_angstrom": {"O101": 1.687, "O221": 1.788, "O99": 1.816, "O100": 1.846}, "bond_angles_degrees": [84.5, 93.1, 95.0, 122.1, 123.7, 127.8], "iao_charge": 1.39, "iao_charge_in_the_clean_stack": 1.35}], "distances_across_the_defect_angstrom": {"Al22–Al8": 3.5, "Al11–Al8": 4.64, "Al11–Al22": 4.65}, "new_bonds_angstrom": {"Al3–O74": 2.11, "Al8–N236": 2.07, "Al11–O128": 1.96, "Al11–N237": 1.89, "Al18–O92": 2.19, "Al22–O54": 1.94, "Al22–N236": 2.03, "Al30–N237": 1.88, "Al31–N237": 2.15, "Al32–N237": 1.89, "O121–N236": 1.54, "Si148–N236": 1.81}, "broken_bonds_angstrom": {"Al30–O194": 3.13, "Al37–O197": 3.0}, "largest_move_of_a_host_atom_angstrom": {"within 5 Å": 1.35, "beyond": 0.59}, "localised_orbitals": [{"eV": -1.35, "spin": "both", "filling": 1.0, "share_on_the_near_atoms": 0.51, "largest_shares": {"N236": 0.23, "O129": 0.08, "O121": 0.06, "O194": 0.05}}, {"eV": -1.17, "spin": "both", "filling": 1.0, "share_on_the_near_atoms": 0.42, "largest_shares": {"N237": 0.26, "O56": 0.05, "O194": 0.04}}, {"eV": 4.73, "spin": "both", "filling": 0.0, "share_on_the_near_atoms": 0.74, "largest_shares": {"N236": 0.28, "O121": 0.21, "Al22": 0.06}}], "included_correction_for_periodic_images_eV": 0.61}, {"charge": "+1", "net_spin_moment_mu_B": 1, "atoms": [{"atom": "N236", "bonds_angstrom": {"Si148": 1.759, "Al22": 1.948, "Al8": 1.988}, "bond_angles_degrees": [112.4, 122.5, 123.9], "iao_charge": -0.74}, {"atom": "N237", "bonds_angstrom": {"Al32": 1.858, "Al11": 1.874, "Al30": 1.897, "Al31": 2.162}, "bond_angles_degrees": [91.1, 101.8, 104.1, 116.7, 117.4, 125.4], "iao_charge": -1.1}, {"atom": "Al11", "bonds_angstrom": {"O57": 1.685, "O64": 1.77, "N237": 1.874, "O121": 1.927}, "bond_angles_degrees": [87.5, 98.9, 102.7, 113.9, 116.8, 135.1], "iao_charge": 1.29, "iao_charge_in_the_clean_stack": 1.37}, {"atom": "Al22", "bonds_angstrom": {"O219": 1.823, "O129": 1.851, "N236": 1.948, "O54": 2.018, "O121": 2.021}, "iao_charge": 1.3, "iao_charge_in_the_clean_stack": 1.31}, {"atom": "Al8", "bonds_angstrom": {"O125": 1.783, "O178": 1.798, "O116": 1.878, "O207": 1.923, "N236": 1.988}, "iao_charge": 1.29, "iao_charge_in_the_clean_stack": 1.31}, {"atom": "Al2", "bonds_angstrom": {"O112": 1.739, "O194": 1.745, "O110": 1.817, "O54": 1.849}, "bond_angles_degrees": [99.9, 103.2, 104.3, 106.0, 113.3, 127.9], "iao_charge": 1.34, "iao_charge_in_the_clean_stack": 1.37}, {"atom": "O62", "bonds_angstrom": {"Al34": 1.755, "Al52": 1.798, "Al6": 1.91}, "bond_angles_degrees": [101.7, 102.7, 150.6], "iao_charge": -0.9, "iao_charge_in_the_clean_stack": -0.9}, {"atom": "Al4", "bonds_angstrom": {"O171": 1.707, "O218": 1.763, "O207": 1.912, "O224": 1.938, "O196": 2.201}, "iao_charge": 1.38, "iao_charge_in_the_clean_stack": 1.36}], "distances_across_the_defect_angstrom": {"Al11–Al22": 3.38, "Al22–Al8": 3.47, "Al11–Al8": 3.99}, "new_bonds_angstrom": {"Al2–O110": 1.82, "Al3–O74": 2.14, "Al4–O196": 2.2, "Al6–O62": 1.91, "Al8–N236": 1.99, "Al11–O121": 1.93, "Al11–N237": 1.87, "Al13–O178": 1.8, "Al22–O54": 2.02, "Al22–N236": 1.95, "Al30–N237": 1.9, "Al31–N237": 2.16, "Al32–N237": 1.86, "Al52–O194": 1.95, "Si148–N236": 1.76}, "broken_bonds_angstrom": {"Al2–O62": 2.6, "Al4–O178": 2.73, "Al23–O58": 2.68, "Al30–O194": 3.67, "Al37–O197": 2.94, "Al39–O206": 3.26, "Al47–O116": 2.82}, "largest_move_of_a_host_atom_angstrom": {"within 5 Å": 1.34, "beyond": 1.13}, "hirshfeld_spins": {"N236": 0.75}, "hyperfine_couplings_MHz": [{"atom": "N236", "isotope": "N-14", "isotropic": 32.6, "principal_values": [-8.6, -8.3, 114.6]}, {"atom": "Al22", "isotope": "Al-27", "isotropic": -36.1, "principal_values": [-37.0, -36.5, -34.9]}, {"atom": "Si148", "isotope": "Si-29", "isotropic": 35.3, "principal_values": [32.9, 36.2, 36.7]}, {"atom": "Al8", "isotope": "Al-27", "isotropic": -29.1, "principal_values": [-29.6, -29.4, -28.2]}], "localised_orbitals": [{"eV": 2.76, "spin": "down", "filling": 0.0, "share_on_the_near_atoms": 0.96, "largest_shares": {"N236": 0.71}}, {"eV": 5.19, "spin": "up", "filling": 0.0, "share_on_the_near_atoms": 0.57, "largest_shares": {"Al22": 0.12, "Al11": 0.1, "O121": 0.07, "O54": 0.05}}, {"eV": 5.22, "spin": "down", "filling": 0.0, "share_on_the_near_atoms": 0.56, "largest_shares": {"Al22": 0.11, "Al11": 0.1, "O121": 0.07, "O54": 0.05}}], "included_correction_for_periodic_images_eV": 0.21}, {"charge": "0", "net_spin_moment_mu_B": 0, "atoms": [{"atom": "N236", "bonds_angstrom": {"Si148": 1.651, "Al52": 1.759, "Al22": 1.772}, "bond_angles_degrees": [101.6, 111.4, 124.9], "iao_charge": -1.23}, {"atom": "N237", "bonds_angstrom": {"Al11": 1.93, "Al32": 1.944, "Al31": 1.983, "Al30": 1.987}, "bond_angles_degrees": [100.0, 100.4, 101.7, 107.2, 120.7, 128.7], "iao_charge": -1.07}, {"atom": "Al11", "bonds_angstrom": {"O57": 1.68, "O64": 1.726, "N237": 1.93, "O121": 1.952}, "bond_angles_degrees": [96.3, 101.3, 104.0, 107.3, 114.7, 133.1], "iao_charge": 1.3, "iao_charge_in_the_clean_stack": 1.37}, {"atom": "Al22", "bonds_angstrom": {"O219": 1.77, "N236": 1.772, "O121": 1.88, "O129": 1.97}, "bond_angles_degrees": [85.8, 86.6, 96.9, 113.2, 120.7, 148.4], "iao_charge": 1.35, "iao_charge_in_the_clean_stack": 1.31}, {"atom": "Al8", "bonds_angstrom": {"O207": 1.75, "O125": 1.799, "O178": 1.85, "O218": 1.881, "O58": 1.892}, "iao_charge": 1.31, "iao_charge_in_the_clean_stack": 1.31}, {"atom": "Al4", "bonds_angstrom": {"O171": 1.736, "O218": 1.856, "O206": 1.893, "O224": 1.941, "O196": 1.97}, "iao_charge": 1.34, "iao_charge_in_the_clean_stack": 1.36}, {"atom": "O178", "bonds_angstrom": {"Al13": 1.783, "Al9": 1.784, "Al8": 1.85}, "bond_angles_degrees": [94.5, 106.6, 158.9], "iao_charge": -0.91, "iao_charge_in_the_clean_stack": -0.91}, {"atom": "O207", "bonds_angstrom": {"Si149": 1.598, "Al8": 1.75}, "bond_angles_degrees": [115.5], "iao_charge": -0.92, "iao_charge_in_the_clean_stack": -0.89}], "distances_across_the_defect_angstrom": {"Al11–Al22": 3.44, "Al11–Al8": 4.06, "Al22–Al8": 4.92}, "new_bonds_angstrom": {"Al3–O74": 2.02, "Al4–O196": 1.97, "Al4–O206": 1.89, "Al5–O89": 1.78, "Al8–O58": 1.89, "Al8–O218": 1.88, "Al9–O178": 1.78, "Al11–O121": 1.95, "Al11–N237": 1.93, "Al13–O178": 1.78, "Al14–O99": 1.95, "Al18–O92": 2.02, "Al22–N236": 1.77, "Al30–N237": 1.99, "Al31–N237": 1.98, "Al32–N237": 1.94, "Al33–O113": 1.77, "Al39–O58": 2.08, "Al51–O73": 1.94, "Al52–O129": 2.03, "Al52–N236": 1.76, "Si148–N236": 1.65}, "broken_bonds_angstrom": {"Al4–O178": 3.62, "Al4–O207": 2.63, "Al5–O99": 3.0, "Al8–O116": 3.75, "Al9–O113": 2.8, "Al9–O205": 3.07, "Al30–O175": 3.29, "Al31–O64": 2.53, "Al33–O58": 3.61, "Al37–O197": 3.09, "Al39–O206": 3.29, "Al45–O73": 2.67, "Al52–O62": 3.72, "Al52–O178": 4.08}, "largest_move_of_a_host_atom_angstrom": {"within 5 Å": 2.16, "beyond": 1.65}, "localised_orbitals": [{"eV": -0.13, "spin": "both", "filling": 1.0, "share_on_the_near_atoms": 0.69, "largest_shares": {"N236": 0.47, "O205": 0.13}}, {"eV": 4.98, "spin": "both", "filling": 0.0, "share_on_the_near_atoms": 0.67, "largest_shares": {"Al22": 0.21, "O121": 0.1, "Al11": 0.08, "O179": 0.05}}], "included_correction_for_periodic_images_eV": -0.06, "near_atoms_angstrom": {"O121": [-0.8, -0.05, 1.68], "Al11": [-1.26, 1.46, 0.53], "Al22": [-0.35, -1.8, 1.15], "N237": [-1.19, 1.74, -1.38], "O125": [1.6, 0.57, -1.87], "Al32": [-0.05, 0.63, -2.49], "O179": [-0.48, -1.08, -2.33], "N236": [1.37, -1.71, 1.56], "O207": [2.27, 1.18, 0.86], "O64": [-0.03, 2.59, 0.94], "O129": [0.17, -3.02, -0.3], "Si149": [1.34, 2.17, 1.7], "Al8": [2.56, 1.65, -0.8], "Al52": [2.09, -2.66, 0.27], "O57": [-2.81, 1.89, 1.04], "Al9": [2.97, -0.65, -2.08], "Al31": [-0.19, 3.45, -1.44], "O58": [1.62, 3.26, -1.16], "Al30": [-3.07, 1.37, -1.91], "O219": [-1.18, -3.19, 1.86], "Si148": [1.61, -1.97, 3.17], "O103": [0.61, -0.91, 3.92], "O178": [3.99, 0.59, -1.31], "O177": [-2.71, 0.31, -3.25], "O196": [2.2, 3.56, 1.56], "O218": [3.96, 2.87, -0.48], "O86": [3.56, -3.39, 1.02], "O203": [3.22, -1.98, 3.41], "O226": [1.11, -3.43, 3.68], "Al4": [4.09, 3.03, 1.37], "O171": [4.1, 2.51, 3.02], "Al13": [5.47, 1.44, -0.78], "O224": [-5.42, 1.86, 0.96], "O206": [4.49, 4.86, 1.6]}}, {"charge": "−1", "net_spin_moment_mu_B": 1, "atoms": [{"atom": "N236", "bonds_angstrom": {"Si148": 1.66, "Al52": 1.784, "Al22": 1.808}, "bond_angles_degrees": [109.0, 113.6, 121.2], "iao_charge": -1.22}, {"atom": "N237", "bonds_angstrom": {"Al32": 1.926, "Al30": 1.945, "Al31": 1.948, "Al11": 1.997}, "bond_angles_degrees": [100.0, 101.4, 102.4, 109.2, 113.3, 130.4], "iao_charge": -1.08}, {"atom": "Al11", "bonds_angstrom": {"O57": 1.71, "O64": 1.737, "O121": 1.977, "N237": 1.997}, "bond_angles_degrees": [90.6, 95.3, 98.5, 102.8, 113.9, 153.3], "iao_charge": 1.18, "iao_charge_in_the_clean_stack": 1.37}, {"atom": "Al22", "bonds_angstrom": {"N236": 1.808, "O121": 1.828, "O219": 1.831}, "bond_angles_degrees": [99.9, 101.1, 120.4], "iao_charge": 1.01, "iao_charge_in_the_clean_stack": 1.31}, {"atom": "Al8", "bonds_angstrom": {"O207": 1.786, "O125": 1.791, "O178": 1.852, "O218": 1.874, "O58": 1.88}, "iao_charge": 1.31, "iao_charge_in_the_clean_stack": 1.31}, {"atom": "Al4", "bonds_angstrom": {"O171": 1.739, "O218": 1.867, "O224": 1.95, "O206": 1.984, "O196": 2.029, "O207": 2.187}, "iao_charge": 1.32, "iao_charge_in_the_clean_stack": 1.36}, {"atom": "O178", "bonds_angstrom": {"Al9": 1.771, "Al13": 1.781, "Al8": 1.852}, "bond_angles_degrees": [94.4, 105.9, 159.7], "iao_charge": -0.91, "iao_charge_in_the_clean_stack": -0.91}, {"atom": "Al5", "bonds_angstrom": {"O87": 1.735, "O89": 1.77, "O79": 1.771, "O100": 1.815}, "bond_angles_degrees": [98.0, 104.8, 106.8, 113.7, 114.7, 117.2], "iao_charge": 1.38, "iao_charge_in_the_clean_stack": 1.37}], "distances_across_the_defect_angstrom": {"Al11–Al22": 2.91, "Al11–Al8": 4.09, "Al22–Al8": 4.88}, "new_bonds_angstrom": {"Al3–O74": 2.02, "Al4–O196": 2.03, "Al4–O206": 1.98, "Al5–O89": 1.77, "Al8–O58": 1.88, "Al8–O218": 1.87, "Al9–O178": 1.77, "Al11–O121": 1.98, "Al11–N237": 2.0, "Al13–O178": 1.78, "Al14–O99": 1.95, "Al18–O92": 1.98, "Al22–N236": 1.81, "Al30–N237": 1.94, "Al31–N237": 1.95, "Al32–N237": 1.93, "Al33–O113": 1.77, "Al39–O58": 2.12, "Al45–O106": 2.25, "Al51–O73": 1.92, "Al52–O129": 1.84, "Al52–N236": 1.78, "Si148–N236": 1.66}, "broken_bonds_angstrom": {"Al4–O178": 3.54, "Al5–O99": 3.01, "Al8–O116": 3.72, "Al9–O113": 2.78, "Al9–O205": 3.16, "Al22–O129": 2.65, "Al30–O175": 3.26, "Al31–O64": 2.51, "Al33–O58": 3.59, "Al37–O197": 3.07, "Al39–O206": 3.25, "Al45–O73": 2.76, "Al52–O62": 3.85, "Al52–O178": 4.18}, "largest_move_of_a_host_atom_angstrom": {"within 5 Å": 2.27, "beyond": 1.51}, "hirshfeld_spins": {"Al22": 0.4, "Al11": 0.18, "O121": 0.08}, "hyperfine_couplings_MHz": [{"atom": "Al22", "isotope": "Al-27", "isotropic": 657.9, "principal_values": [624.2, 625.2, 724.3]}, {"atom": "Al11", "isotope": "Al-27", "isotropic": 131.9, "principal_values": [119.7, 120.6, 155.4]}, {"atom": "O121", "isotope": "O-17", "isotropic": -131.5, "principal_values": [-149.5, -122.8, -122.1]}, {"atom": "O54", "isotope": "O-17", "isotropic": -26.3, "principal_values": [-32.9, -23.0, -22.9]}], "localised_orbitals": [{"eV": 0.95, "spin": "up", "filling": 1.0, "share_on_the_near_atoms": 0.72, "largest_shares": {"N236": 0.52, "O205": 0.16}}, {"eV": 0.97, "spin": "down", "filling": 1.0, "share_on_the_near_atoms": 0.81, "largest_shares": {"N236": 0.58, "O205": 0.09}}, {"eV": 2.92, "spin": "up", "filling": 1.0, "share_on_the_near_atoms": 0.89, "largest_shares": {"Al22": 0.4, "Al11": 0.17, "O121": 0.08}}, {"eV": 5.4, "spin": "down", "filling": 0.0, "share_on_the_near_atoms": 0.81, "largest_shares": {"Al22": 0.3, "Al11": 0.18, "O121": 0.07, "N237": 0.05}}, {"eV": 6.95, "spin": "up", "filling": 0.0, "share_on_the_near_atoms": 0.36, "largest_shares": {"Al22": 0.08, "Al11": 0.08, "N237": 0.04, "Al31": 0.02}}], "included_correction_for_periodic_images_eV": 0.05}, {"charge": "−2", "net_spin_moment_mu_B": 0, "atoms": [{"atom": "N236", "bonds_angstrom": {"Si148": 1.668, "Al52": 1.786, "Al22": 1.858}, "bond_angles_degrees": [111.4, 115.5, 121.3], "iao_charge": -1.2}, {"atom": "N237", "bonds_angstrom": {"Al32": 1.907, "Al30": 1.923, "Al31": 1.933, "Al11": 1.993}, "bond_angles_degrees": [96.9, 103.1, 103.2, 103.7, 111.5, 134.1], "iao_charge": -1.09}, {"atom": "Al11", "bonds_angstrom": {"O57": 1.76, "O64": 1.786, "N237": 1.993, "Al22": 2.626}, "bond_angles_degrees": [88.3, 103.4, 105.2, 106.6, 115.1, 132.3], "iao_charge": 0.85, "iao_charge_in_the_clean_stack": 1.37}, {"atom": "Al22", "bonds_angstrom": {"O121": 1.767, "N236": 1.858, "O219": 1.948, "Al11": 2.626}, "bond_angles_degrees": [75.9, 95.0, 102.2, 103.7, 119.4, 145.2], "iao_charge": 0.83, "iao_charge_in_the_clean_stack": 1.31}, {"atom": "Al8", "bonds_angstrom": {"O125": 1.79, "O207": 1.791, "O178": 1.856, "O58": 1.862, "O218": 1.878}, "iao_charge": 1.31, "iao_charge_in_the_clean_stack": 1.31}, {"atom": "Al4", "bonds_angstrom": {"O171": 1.74, "O218": 1.872, "O224": 1.965, "O206": 2.01, "O207": 2.077, "O196": 2.1}, "iao_charge": 1.32, "iao_charge_in_the_clean_stack": 1.36}, {"atom": "O178", "bonds_angstrom": {"Al9": 1.766, "Al13": 1.784, "Al8": 1.856}, "bond_angles_degrees": [93.9, 105.8, 160.2], "iao_charge": -0.91, "iao_charge_in_the_clean_stack": -0.91}, {"atom": "Al5", "bonds_angstrom": {"O87": 1.731, "O89": 1.766, "O79": 1.768, "O100": 1.815}, "bond_angles_degrees": [98.3, 104.8, 106.0, 113.3, 115.8, 117.1], "iao_charge": 1.38, "iao_charge_in_the_clean_stack": 1.37}], "distances_across_the_defect_angstrom": {"Al11–Al22": 2.63, "Al11–Al8": 4.06, "Al22–Al8": 4.84}, "new_bonds_angstrom": {"Al3–O74": 2.02, "Al4–O196": 2.1, "Al4–O206": 2.01, "Al5–O89": 1.77, "Al8–O58": 1.86, "Al8–O218": 1.88, "Al9–O178": 1.77, "Al11–Al22": 2.63, "Al11–N237": 1.99, "Al13–O178": 1.78, "Al14–O99": 1.97, "Al18–O92": 1.99, "Al22–N236": 1.86, "Al30–N237": 1.92, "Al31–N237": 1.93, "Al32–N237": 1.91, "Al33–O113": 1.76, "Al45–O106": 2.26, "Al51–O73": 1.91, "Al52–O129": 1.83, "Al52–N236": 1.79, "Si148–N236": 1.67}, "broken_bonds_angstrom": {"Al4–O178": 3.5, "Al5–O99": 3.02, "Al8–O116": 3.68, "Al9–O113": 2.82, "Al9–O205": 3.13, "Al22–O129": 2.93, "Al30–O175": 3.18, "Al31–O64": 2.42, "Al33–O58": 3.49, "Al37–O197": 3.05, "Al39–O206": 3.19, "Al45–O73": 2.77, "Al52–O62": 3.93, "Al52–O178": 4.2}, "largest_move_of_a_host_atom_angstrom": {"within 5 Å": 2.32, "beyond": 1.5}, "localised_orbitals": [{"eV": 1.79, "spin": "both", "filling": 1.0, "share_on_the_near_atoms": 0.93, "largest_shares": {"N236": 0.68}}, {"eV": 3.51, "spin": "both", "filling": 1.0, "share_on_the_near_atoms": 0.9, "largest_shares": {"Al22": 0.31, "Al11": 0.3, "O121": 0.07, "N237": 0.05}}], "included_correction_for_periodic_images_eV": 0.58}, {"charge": "−3", "net_spin_moment_mu_B": 1, "atoms": [{"atom": "N236", "bonds_angstrom": {"Si148": 1.657, "Al52": 1.791, "Al22": 1.809}, "bond_angles_degrees": [106.4, 114.1, 121.2], "iao_charge": -1.22}, {"atom": "N237", "bonds_angstrom": {"Al32": 1.938, "Al30": 1.939, "Al31": 1.959, "Al11": 1.98}, "bond_angles_degrees": [101.3, 101.9, 103.0, 109.9, 112.2, 128.2], "iao_charge": -1.08}, {"atom": "Al11", "bonds_angstrom": {"O57": 1.709, "O64": 1.724, "N237": 1.98, "O121": 1.995}, "bond_angles_degrees": [91.4, 94.9, 98.0, 104.7, 110.8, 152.5], "iao_charge": 1.17, "iao_charge_in_the_clean_stack": 1.37}, {"atom": "Al22", "bonds_angstrom": {"N236": 1.809, "O219": 1.832, "O121": 1.835}, "bond_angles_degrees": [100.0, 101.5, 115.6], "iao_charge": 0.99, "iao_charge_in_the_clean_stack": 1.31}, {"atom": "Al8", "bonds_angstrom": {"O125": 1.83, "O218": 1.886, "O178": 1.886, "O58": 1.894, "O207": 2.014, "Al33": 2.807}, "iao_charge": 1.04, "iao_charge_in_the_clean_stack": 1.31}, {"atom": "Al4", "bonds_angstrom": {"O171": 1.754, "O218": 1.833, "O224": 1.973, "O207": 1.977, "O196": 2.081, "O206": 2.101}, "iao_charge": 1.3, "iao_charge_in_the_clean_stack": 1.36}, {"atom": "O178", "bonds_angstrom": {"Al9": 1.748, "Al13": 1.756, "Al8": 1.886}, "bond_angles_degrees": [92.9, 102.1, 160.0], "iao_charge": -0.92, "iao_charge_in_the_clean_stack": -0.91}, {"atom": "Al5", "bonds_angstrom": {"O87": 1.74, "O79": 1.776, "O89": 1.782, "O100": 1.836}, "bond_angles_degrees": [102.5, 105.1, 105.7, 109.9, 111.7, 120.1], "iao_charge": 1.37, "iao_charge_in_the_clean_stack": 1.37}], "distances_across_the_defect_angstrom": {"Al11–Al22": 2.92, "Al11–Al8": 4.36, "Al22–Al8": 5.17}, "new_bonds_angstrom": {"Al3–O74": 2.05, "Al4–O196": 2.08, "Al4–O206": 2.1, "Al5–O89": 1.78, "Al8–Al33": 2.81, "Al8–O58": 1.89, "Al8–O218": 1.89, "Al9–O178": 1.75, "Al11–O121": 2.0, "Al11–N237": 1.98, "Al13–O178": 1.76, "Al14–O99": 2.02, "Al18–O92": 2.03, "Al22–N236": 1.81, "Al30–N237": 1.94, "Al31–N237": 1.96, "Al32–N237": 1.94, "Al33–O113": 2.08, "Al39–O58": 1.92, "Al45–O106": 2.26, "Al51–O73": 1.85, "Al51–O113": 2.01, "Al52–O129": 1.85, "Al52–N236": 1.79, "Si148–N236": 1.66}, "broken_bonds_angstrom": {"Al4–O178": 3.38, "Al5–O99": 3.05, "Al8–O116": 3.97, "Al9–O113": 3.19, "Al9–O205": 3.29, "Al22–O129": 2.5, "Al23–O58": 2.3, "Al30–O175": 3.13, "Al31–O64": 2.5, "Al33–O58": 3.21, "Al37–O197": 3.02, "Al39–O206": 3.27, "Al45–O73": 2.77, "Al51–O114": 3.13, "Al52–O62": 3.9, "Al52–O178": 4.13}, "largest_move_of_a_host_atom_angstrom": {"within 5 Å": 2.39, "beyond": 1.41}, "hirshfeld_spins": {"Al22": 0.41, "Al11": 0.18, "O121": 0.08}, "hyperfine_couplings_MHz": [{"atom": "Al22", "isotope": "Al-27", "isotropic": 692.3, "principal_values": [658.3, 659.2, 759.5]}, {"atom": "O121", "isotope": "O-17", "isotropic": -135.1, "principal_values": [-153.6, -126.2, -125.5]}, {"atom": "Al11", "isotope": "Al-27", "isotropic": 119.9, "principal_values": [108.0, 109.0, 142.9]}, {"atom": "N237", "isotope": "N-14", "isotropic": 17.2, "principal_values": [15.1, 15.2, 21.4]}], "localised_orbitals": [{"eV": 1.49, "spin": "up", "filling": 1.0, "share_on_the_near_atoms": 0.77, "largest_shares": {"N236": 0.55, "O205": 0.1}}, {"eV": 1.51, "spin": "down", "filling": 1.0, "share_on_the_near_atoms": 0.8, "largest_shares": {"N236": 0.57}}, {"eV": 3.55, "spin": "up", "filling": 1.0, "share_on_the_near_atoms": 0.89, "largest_shares": {"Al22": 0.4, "Al11": 0.16, "O121": 0.08}}, {"eV": 6.07, "spin": "down", "filling": 0.0, "share_on_the_near_atoms": 0.83, "largest_shares": {"Al22": 0.32, "Al11": 0.18, "O121": 0.07, "N237": 0.06}}, {"eV": 7.75, "spin": "up", "filling": 0.0, "share_on_the_near_atoms": 0.35, "largest_shares": {"Al22": 0.08, "Al11": 0.08, "N237": 0.04, "O105": 0.03}}], "included_correction_for_periodic_images_eV": 0.83}, {"charge": "−4", "net_spin_moment_mu_B": 0, "atoms": [{"atom": "N236", "bonds_angstrom": {"Si148": 1.666, "Al52": 1.794, "Al22": 1.861}, "bond_angles_degrees": [110.9, 115.4, 121.0], "iao_charge": -1.2}, {"atom": "N237", "bonds_angstrom": {"Al30": 1.92, "Al32": 1.921, "Al31": 1.929, "Al11": 1.982}, "bond_angles_degrees": [98.3, 103.4, 103.9, 105.4, 111.3, 130.9], "iao_charge": -1.1}, {"atom": "Al11", "bonds_angstrom": {"O57": 1.756, "O64": 1.76, "N237": 1.982, "Al22": 2.626}, "bond_angles_degrees": [91.4, 102.6, 104.3, 105.8, 115.5, 131.0], "iao_charge": 0.86, "iao_charge_in_the_clean_stack": 1.37}, {"atom": "Al22", "bonds_angstrom": {"O121": 1.776, "N236": 1.861, "O219": 1.946, "Al11": 2.626}, "bond_angles_degrees": [75.6, 94.3, 102.0, 102.1, 121.1, 144.5], "iao_charge": 0.81, "iao_charge_in_the_clean_stack": 1.31}, {"atom": "Al8", "bonds_angstrom": {"O125": 1.824, "O218": 1.878, "O58": 1.89, "O178": 1.89, "O207": 1.971, "Al33": 2.833}, "iao_charge": 1.07, "iao_charge_in_the_clean_stack": 1.31}, {"atom": "Al4", "bonds_angstrom": {"O171": 1.756, "O218": 1.836, "O207": 1.97, "O224": 2.0, "O206": 2.078, "O196": 2.1}, "iao_charge": 1.3, "iao_charge_in_the_clean_stack": 1.36}, {"atom": "O178", "bonds_angstrom": {"Al9": 1.741, "Al13": 1.756, "Al8": 1.89}, "bond_angles_degrees": [92.6, 102.3, 161.3], "iao_charge": -0.92, "iao_charge_in_the_clean_stack": -0.91}, {"atom": "Al5", "bonds_angstrom": {"O87": 1.737, "O79": 1.774, "O89": 1.777, "O100": 1.837}, "bond_angles_degrees": [103.1, 105.2, 105.2, 110.8, 110.8, 120.0], "iao_charge": 1.37, "iao_charge_in_the_clean_stack": 1.37}], "distances_across_the_defect_angstrom": {"Al11–Al22": 2.63, "Al11–Al8": 4.3, "Al22–Al8": 5.12}, "new_bonds_angstrom": {"Al3–O74": 2.05, "Al4–O196": 2.1, "Al4–O206": 2.08, "Al5–O89": 1.78, "Al8–Al33": 2.83, "Al8–O58": 1.89, "Al8–O218": 1.88, "Al9–O178": 1.74, "Al11–Al22": 2.63, "Al11–N237": 1.98, "Al13–O178": 1.76, "Al14–O99": 2.04, "Al18–O92": 2.02, "Al22–N236": 1.86, "Al30–N237": 1.92, "Al31–N237": 1.93, "Al32–N237": 1.92, "Al33–O113": 2.09, "Al39–O58": 1.94, "Al45–O106": 2.22, "Al51–O73": 1.84, "Al51–O113": 1.98, "Al52–O129": 1.83, "Al52–N236": 1.79, "Si148–N236": 1.67}, "broken_bonds_angstrom": {"Al4–O178": 3.37, "Al5–O99": 3.05, "Al8–O116": 3.9, "Al9–O113": 3.18, "Al9–O205": 3.26, "Al22–O129": 2.9, "Al30–O175": 3.08, "Al31–O64": 2.53, "Al33–O58": 3.21, "Al37–O197": 3.02, "Al39–O206": 3.25, "Al45–O73": 2.8, "Al51–O114": 3.15, "Al52–O62": 3.98, "Al52–O178": 4.15}, "largest_move_of_a_host_atom_angstrom": {"within 5 Å": 2.35, "beyond": 1.36}, "localised_orbitals": [{"eV": 2.39, "spin": "both", "filling": 1.0, "share_on_the_near_atoms": 0.92, "largest_shares": {"N236": 0.68}}, {"eV": 4.14, "spin": "both", "filling": 1.0, "share_on_the_near_atoms": 0.89, "largest_shares": {"Al22": 0.32, "Al11": 0.28, "O121": 0.07, "N237": 0.05}}], "included_correction_for_periodic_images_eV": 1.97}], "higher_forms_with_the_passivant": {"charge +2": {"r²SCAN": [{"eV_higher": 0.56, "net_spin_moment_mu_B": 0, "new_bonds_angstrom": {"Al2–O110": 2.05, "Al4–O196": 2.13, "Al6–O62": 1.89, "Al8–O58": 1.86, "Al8–O218": 2.01, "Al11–O121": 1.86, "Al11–N237": 1.78, "Al13–O178": 1.84, "Al22–O54": 2.01, "Al22–N236": 2.0, "Al30–N237": 1.85, "Al32–N237": 1.82, "Al52–N236": 1.93, "Si148–N236": 1.73}, "broken_bonds_angstrom": {"Al4–O178": 3.03, "Al8–O116": 3.65, "Al13–O218": 2.32, "Al23–O58": 2.76, "Al30–O175": 3.13, "Al52–O62": 3.2}}, {"eV_higher": 1.06, "net_spin_moment_mu_B": 0, "new_bonds_angstrom": {"Al8–N236": 1.93, "Al11–O121": 1.93, "Al11–N237": 1.81, "Al22–O54": 2.18, "Al22–N236": 1.93, "Al30–N237": 1.9, "Al32–N237": 1.83, "Si148–N236": 1.76}}]}, "charge +1": {"r²SCAN": [{"eV_higher": 0.25, "net_spin_moment_mu_B": 1, "new_bonds_angstrom": {"Al2–O110": 1.98, "Al4–O196": 2.14, "Al8–N236": 1.97, "Al11–O121": 1.92, "Al11–N237": 1.88, "Al13–O178": 2.02, "Al22–O54": 1.94, "Al22–N236": 2.01, "Al30–N237": 1.92, "Al31–N237": 2.13, "Al32–N237": 1.87, "Si148–N236": 1.77}, "broken_bonds_angstrom": {"Al4–O178": 3.08, "Al23–O58": 2.63, "Al30–O194": 3.17, "Al39–O206": 3.22}}, {"eV_higher": 0.3, "net_spin_moment_mu_B": 1, "new_bonds_angstrom": {"Al2–O110": 2.19, "Al3–O74": 2.14, "Al4–O196": 2.08, "Al8–O58": 1.92, "Al8–O218": 2.03, "Al11–O121": 1.85, "Al11–N237": 1.86, "Al13–O178": 1.84, "Al22–O54": 2.06, "Al22–N236": 1.86, "Al30–N237": 1.93, "Al31–N237": 2.23, "Al32–N237": 1.88, "Si148–N236": 1.7}, "broken_bonds_angstrom": {"Al4–O178": 3.17, "Al8–O116": 3.51, "Al23–O58": 2.69, "Al30–O175": 3.0, "Al37–O197": 2.96, "Al39–O206": 3.1}}, {"eV_higher": 0.46, "net_spin_moment_mu_B": 1, "new_bonds_angstrom": {"Al2–O110": 2.06, "Al4–O196": 2.13, "Al6–O62": 1.88, "Al8–O58": 1.85, "Al8–O218": 2.01, "Al11–O121": 1.88, "Al11–N237": 1.76, "Al13–O178": 1.84, "Al22–O54": 1.98, "Al22–N236": 2.07, "Al30–N237": 1.84, "Al32–N237": 1.82, "Al52–N236": 1.98, "Si148–N236": 1.76}, "broken_bonds_angstrom": {"Al4–O178": 3.01, "Al8–O116": 3.66, "Al13–O218": 2.34, "Al23–O58": 2.75, "Al52–O62": 3.14}}, {"eV_higher": 0.63, "net_spin_moment_mu_B": 1, "new_bonds_angstrom": {"Al3–O74": 2.12, "Al8–N236": 1.92, "Al11–O121": 1.99, "Al11–N237": 1.88, "Al22–O54": 2.19, "Al22–N236": 1.96, "Al30–N237": 1.88, "Al31–N237": 2.04, "Al32–O58": 2.15, "Al32–N237": 1.92, "Si148–N236": 1.75}, "broken_bonds_angstrom": {"Al23–O58": 3.22, "Al30–O194": 2.93, "Al37–O197": 3.01, "Al39–O206": 3.32, "Al47–O116": 2.77}}, {"eV_higher": 0.79, "net_spin_moment_mu_B": 1, "new_bonds_angstrom": {"Al8–N236": 1.94, "Al11–O128": 1.97, "Al11–N237": 1.89, "Al22–O54": 2.23, "Al22–N236": 1.96, "Al30–N237": 1.87, "Al31–N237": 2.22, "Al32–N237": 1.89, "Si148–N236": 1.77}, "broken_bonds_angstrom": {"Al30–O194": 3.05}}, {"eV_higher": 0.82, "net_spin_moment_mu_B": 1, "new_bonds_angstrom": {"Al8–N236": 1.96, "Al11–O121": 1.95, "Al11–N237": 1.77, "Al22–O54": 2.19, "Al22–N236": 1.95, "Al30–N237": 1.82, "Al32–N237": 1.8, "Si148–N236": 1.76}, "broken_bonds_angstrom": {"Al30–O175": 2.72}}]}, "charge 0": {"HSE06": [{"eV_higher": 0.21, "net_spin_moment_mu_B": 0, "new_bonds_angstrom": {"Al3–O74": 2.12, "Al4–O196": 2.08, "Al4–O206": 1.79, "Al6–O62": 1.87, "Al8–O58": 1.9, "Al8–O218": 2.07, "Al11–O121": 1.91, "Al11–N237": 1.85, "Al13–O178": 1.86, "Al22–N236": 1.79, "Al30–N237": 1.95, "Al31–N237": 2.32, "Al32–N237": 1.88, "Al52–N236": 1.84, "Si148–N236": 1.67}, "broken_bonds_angstrom": {"Al4–O178": 3.5, "Al4–O207": 2.75, "Al6–O206": 2.92, "Al8–O116": 3.56, "Al23–O58": 2.86, "Al30–O175": 2.93, "Al37–O197": 2.99, "Al39–O206": 3.08, "Al52–O62": 3.08}}], "r²SCAN": [{"eV_higher": 0.12, "net_spin_moment_mu_B": 0, "new_bonds_angstrom": {"Al3–O74": 2.03, "Al4–O196": 1.93, "Al4–O206": 1.89, "Al5–O89": 1.77, "Al8–O58": 1.89, "Al8–O218": 1.89, "Al9–O178": 1.79, "Al11–O121": 1.92, "Al11–N237": 1.93, "Al13–O178": 1.78, "Al14–O99": 1.96, "Al18–O92": 1.99, "Al22–O54": 2.14, "Al22–N236": 1.83, "Al30–N237": 1.99, "Al31–N237": 1.98, "Al32–N237": 1.96, "Al33–O113": 1.77, "Al39–O58": 2.06, "Al45–O106": 2.28, "Al51–O73": 1.93, "Al52–O129": 1.81, "Al52–N236": 1.79, "Si148–N236": 1.67}, "broken_bonds_angstrom": {"Al4–O178": 3.68, "Al4–O207": 2.79, "Al5–O99": 2.99, "Al8–O116": 3.69, "Al9–O113": 2.73, "Al9–O205": 3.14, "Al22–O129": 2.92, "Al30–O175": 3.35, "Al31–O64": 2.64, "Al33–O58": 3.62, "Al37–O197": 3.1, "Al39–O206": 3.32, "Al45–O73": 2.75, "Al52–O62": 3.98, "Al52–O178": 4.12}}, {"eV_higher": 0.23, "net_spin_moment_mu_B": 0, "new_bonds_angstrom": {"Al3–O74": 2.15, "Al4–O196": 2.09, "Al8–N236": 1.85, "Al11–O121": 1.9, "Al11–N237": 1.85, "Al13–O178": 1.98, "Al22–N236": 1.83, "Al30–N237": 1.94, "Al31–N237": 2.24, "Al32–N237": 1.89, "Si148–N236": 1.68}, "broken_bonds_angstrom": {"Al4–O178": 3.25, "Al8–O116": 2.72, "Al23–O58": 2.91, "Al30–O175": 2.91, "Al37–O197": 2.96, "Al39–O206": 3.18}}, {"eV_higher": 0.42, "net_spin_moment_mu_B": 0, "new_bonds_angstrom": {"Al2–O110": 1.83, "Al3–O74": 2.15, "Al4–O196": 2.2, "Al6–O62": 1.91, "Al8–N236": 1.86, "Al11–O121": 1.88, "Al11–N237": 1.9, "Al13–O178": 1.8, "Al18–O92": 2.22, "Al22–O54": 2.22, "Al22–N236": 1.83, "Al30–N237": 1.89, "Al31–N237": 2.17, "Al32–N237": 1.86, "Al52–O194": 1.97, "Si148–N236": 1.66}, "broken_bonds_angstrom": {"Al2–O62": 2.66, "Al4–O178": 2.79, "Al23–O58": 2.73, "Al30–O194": 3.63, "Al37–O197": 2.94, "Al39–O206": 3.24, "Al47–O116": 2.72}}, {"eV_higher": 0.53, "net_spin_moment_mu_B": 0, "new_bonds_angstrom": {"Al2–O110": 2.05, "Al3–O74": 2.05, "Al5–O89": 1.78, "Al6–O62": 1.93, "Al8–O58": 1.82, "Al8–O218": 1.97, "Al11–O121": 1.9, "Al11–N237": 1.77, "Al13–O178": 1.88, "Al14–O99": 1.97, "Al16–O123": 1.94, "Al18–O92": 2.13, "Al22–N236": 1.79, "Al30–N237": 1.84, "Al32–N237": 1.81, "Al33–O113": 1.79, "Al51–O73": 1.91, "Al52–N236": 1.84, "Si148–N236": 1.67}, "broken_bonds_angstrom": {"Al4–O178": 2.85, "Al5–O99": 3.04, "Al6–O86": 3.13, "Al8–O116": 3.56, "Al9–O113": 2.62, "Al29–O123": 2.7, "Al30–O175": 3.47, "Al33–O58": 3.15, "Al37–O197": 3.09, "Al45–O73": 2.39, "Al52–O62": 3.12}}, {"eV_higher": 0.61, "net_spin_moment_mu_B": 0, "new_bonds_angstrom": {"Al3–O74": 2.07, "Al5–O89": 1.83, "Al8–N236": 1.82, "Al11–O121": 1.91, "Al11–N237": 1.87, "Al14–O99": 2.0, "Al22–N236": 1.77, "Al30–N237": 1.85, "Al31–N237": 2.05, "Al32–O58": 1.99, "Al32–N237": 1.95, "Si148–N236": 1.66}, "broken_bonds_angstrom": {"Al4–O218": 3.17, "Al5–O99": 2.93, "Al23–O58": 3.24, "Al30–O175": 2.95, "Al37–O197": 2.93, "Al39–O206": 3.32, "Al47–O116": 2.95}}, {"eV_higher": 0.86, "net_spin_moment_mu_B": 0, "new_bonds_angstrom": {"Al8–N236": 1.85, "Al11–O121": 1.93, "Al11–N237": 1.78, "Al22–N236": 1.79, "Al30–N237": 1.81, "Al32–N237": 1.8, "Si148–N236": 1.67}, "broken_bonds_angstrom": {"Al30–O175": 2.76, "Al47–O116": 2.4}}]}, "charge −1": {"r²SCAN": [{"eV_higher": 0.93, "net_spin_moment_mu_B": 1, "new_bonds_angstrom": {"Al3–O74": 2.14, "Al4–O196": 2.27, "Al4–O206": 1.83, "Al6–O62": 1.87, "Al8–O58": 1.91, "Al8–O218": 1.99, "Al11–O121": 1.92, "Al11–N237": 1.96, "Al13–O178": 1.89, "Al22–N236": 1.84, "Al30–N237": 1.93, "Al31–N237": 2.07, "Al32–N237": 1.89, "Al52–N236": 1.84, "Si148–N236": 1.68}, "broken_bonds_angstrom": {"Al4–O178": 3.34, "Al6–O206": 3.09, "Al8–O116": 3.6, "Al23–O58": 2.85, "Al30–O175": 2.83, "Al37–O197": 2.95, "Al52–O62": 3.15}}, {"eV_higher": 0.98, "net_spin_moment_mu_B": 1, "new_bonds_angstrom": {"Al4–O196": 2.07, "Al8–N236": 1.84, "Al11–O121": 1.92, "Al11–N237": 1.93, "Al13–O178": 1.99, "Al22–N236": 1.85, "Al30–N237": 1.91, "Al31–N237": 2.01, "Al32–O58": 2.16, "Al32–N237": 1.95, "Si148–N236": 1.68}, "broken_bonds_angstrom": {"Al4–O178": 3.27, "Al8–O116": 2.76, "Al23–O58": 3.31, "Al30–O175": 2.85, "Al39–O206": 3.22}}, {"eV_higher": 1.16, "net_spin_moment_mu_B": 1, "new_bonds_angstrom": {"Al3–O74": 2.2, "Al8–N236": 1.81, "Al11–O121": 2.01, "Al11–N237": 1.97, "Al18–O92": 2.24, "Al22–N236": 1.81, "Al30–N237": 1.85, "Al31–N237": 1.94, "Al32–O58": 2.02, "Al32–N237": 1.93, "Al33–O218": 2.28, "Si148–N236": 1.66}, "broken_bonds_angstrom": {"Al4–O218": 3.4, "Al23–O58": 3.29, "Al30–O194": 2.97, "Al37–O197": 2.91, "Al39–O206": 3.24, "Al47–O116": 2.86}}, {"eV_higher": 1.36, "net_spin_moment_mu_B": 1, "new_bonds_angstrom": {"Al2–O110": 2.13, "Al4–O196": 2.21, "Al6–O62": 2.05, "Al8–O58": 1.88, "Al8–O218": 2.06, "Al11–O121": 1.87, "Al11–N237": 1.93, "Al13–O178": 1.85, "Al22–N236": 1.84, "Al30–N237": 1.94, "Al31–N237": 2.11, "Al32–N237": 1.88, "Al52–N236": 1.85, "Si148–N236": 1.67}, "broken_bonds_angstrom": {"Al4–O178": 3.03, "Al8–O116": 3.58, "Al23–O58": 2.87, "Al30–O175": 2.98, "Al39–O206": 3.15, "Al52–O62": 3.01}}, {"eV_higher": 1.4, "net_spin_moment_mu_B": 1, "new_bonds_angstrom": {"Al5–O89": 2.2, "Al8–N236": 1.84, "Al11–O121": 1.93, "Al11–N237": 1.96, "Al22–N236": 1.82, "Al30–N237": 1.87, "Al31–N237": 2.09, "Al32–N237": 1.86, "Si148–N236": 1.66}, "broken_bonds_angstrom": {"Al30–O175": 2.79, "Al39–O206": 3.35, "Al47–O116": 2.78}}]}, "charge −2": {"HSE06": [{"eV_higher": 0.12, "net_spin_moment_mu_B": 0, "new_bonds_angstrom": {"Al3–O74": 2.02, "Al4–O196": 2.01, "Al4–O206": 1.98, "Al5–O89": 1.76, "Al8–O58": 1.87, "Al8–O218": 1.87, "Al9–O178": 1.78, "Al11–O121": 1.97, "Al11–N237": 1.99, "Al13–O178": 1.79, "Al14–O99": 1.96, "Al18–O92": 1.96, "Al22–N236": 1.82, "Al30–N237": 1.92, "Al31–N237": 1.93, "Al32–N237": 1.93, "Al33–O113": 1.76, "Al39–O58": 2.05, "Al45–O106": 2.18, "Al51–O73": 1.91, "Al52–O129": 1.83, "Al52–N236": 1.79, "Si148–N236": 1.66}, "broken_bonds_angstrom": {"Al4–O178": 3.55, "Al5–O99": 3.04, "Al8–O116": 3.76, "Al9–O113": 2.76, "Al9–O205": 3.16, "Al22–O129": 2.78, "Al30–O175": 3.33, "Al31–O64": 2.67, "Al32–O223": 3.31, "Al33–O58": 3.63, "Al37–O197": 3.04, "Al39–O206": 3.32, "Al45–O73": 2.82, "Al52–O62": 3.87, "Al52–O178": 4.19}}], "r²SCAN": [{"eV_higher": 0.17, "net_spin_moment_mu_B": 0, "new_bonds_angstrom": {"Al3–O74": 2.02, "Al4–O196": 2.01, "Al4–O206": 1.98, "Al5–O89": 1.76, "Al8–O58": 1.87, "Al8–O218": 1.87, "Al9–O178": 1.79, "Al11–O121": 1.98, "Al11–N237": 1.99, "Al13–O178": 1.79, "Al14–O99": 1.98, "Al18–O92": 1.97, "Al22–N236": 1.82, "Al30–N237": 1.92, "Al31–N237": 1.93, "Al32–N237": 1.93, "Al33–O113": 1.76, "Al39–O58": 2.04, "Al45–O106": 2.16, "Al51–O73": 1.91, "Al52–O129": 1.83, "Al52–N236": 1.79, "Si148–N236": 1.66}, "broken_bonds_angstrom": {"Al4–O178": 3.56, "Al5–O99": 3.02, "Al8–O116": 3.76, "Al9–O113": 2.73, "Al9–O205": 3.15, "Al22–O129": 2.78, "Al30–O175": 3.3, "Al31–O64": 2.69, "Al32–O223": 3.29, "Al33–O58": 3.63, "Al37–O197": 3.05, "Al39–O206": 3.33, "Al45–O73": 2.83, "Al52–O62": 3.87, "Al52–O178": 4.2}}, {"eV_higher": 1.07, "net_spin_moment_mu_B": 0, "new_bonds_angstrom": {"Al2–O110": 2.16, "Al3–O74": 2.04, "Al5–O89": 1.79, "Al6–O62": 1.91, "Al8–Al33": 2.71, "Al8–O58": 1.86, "Al8–O218": 2.0, "Al11–O121": 1.92, "Al11–N237": 1.76, "Al13–O178": 1.9, "Al14–O99": 2.03, "Al22–N236": 1.79, "Al30–N237": 1.82, "Al32–N237": 1.8, "Al51–O73": 1.94, "Al52–N236": 1.85, "Si148–N236": 1.67}, "broken_bonds_angstrom": {"Al5–O99": 2.98, "Al6–O86": 2.77, "Al8–O116": 3.59, "Al30–O175": 3.31, "Al33–O58": 2.72, "Al37–O197": 2.96, "Al52–O62": 3.25}}, {"eV_higher": 1.63, "net_spin_moment_mu_B": 0, "new_bonds_angstrom": {"Al4–O196": 2.08, "Al8–N236": 1.84, "Al11–O121": 2.08, "Al11–N237": 1.98, "Al13–O178": 1.99, "Al22–N236": 1.88, "Al30–N237": 1.88, "Al31–N237": 1.94, "Al32–O58": 2.11, "Al32–N237": 1.95, "Si148–N236": 1.67}, "broken_bonds_angstrom": {"Al4–O178": 3.28, "Al8–O116": 2.79, "Al23–O58": 3.38, "Al30–O175": 2.85, "Al39–O206": 3.27, "Al50–O213": 2.54}}, {"eV_higher": 1.92, "net_spin_moment_mu_B": 0, "new_bonds_angstrom": {"Al8–N236": 1.84, "Al11–N237": 1.99, "Al18–O92": 2.17, "Al22–N236": 1.86, "Al30–N237": 1.85, "Al31–N237": 2.01, "Al32–N237": 1.86, "Si148–N236": 1.67}, "broken_bonds_angstrom": {"Al8–O116": 2.49, "Al30–O194": 2.97, "Al39–O206": 3.16}}, {"eV_higher": 2.02, "net_spin_moment_mu_B": 0, "new_bonds_angstrom": {"Al8–N236": 1.84, "Al11–Al22": 2.81, "Al11–N237": 1.97, "Al22–N236": 1.86, "Al30–N237": 1.88, "Al31–N237": 2.05, "Al32–N237": 1.87, "Si148–N236": 1.66}, "broken_bonds_angstrom": {"Al39–O206": 3.28, "Al47–O116": 2.64}}]}, "charge −3": {"HSE06": [{"eV_higher": 1.34, "net_spin_moment_mu_B": 1, "new_bonds_angstrom": {"Al3–O74": 2.05, "Al5–O89": 1.79, "Al8–Al33": 2.82, "Al8–O58": 1.94, "Al8–O218": 1.95, "Al11–O121": 1.92, "Al11–N237": 1.96, "Al13–O178": 1.89, "Al14–O99": 2.05, "Al18–O92": 2.19, "Al22–N236": 1.83, "Al30–N237": 1.93, "Al31–N237": 2.05, "Al32–N237": 1.87, "Al39–O58": 2.27, "Al51–O73": 1.88, "Al52–N236": 1.87, "Si148–N236": 1.67}, "broken_bonds_angstrom": {"Al4–O178": 2.82, "Al5–O99": 2.97, "Al8–O116": 3.59, "Al30–O175": 3.16, "Al33–O58": 2.93, "Al37–O197": 2.98, "Al39–O206": 3.13, "Al51–O114": 2.42, "Al52–O62": 3.09}}], "r²SCAN": [{"eV_higher": 0.1, "net_spin_moment_mu_B": 1, "new_bonds_angstrom": {"Al2–O110": 2.18, "Al3–O74": 2.29, "Al5–O89": 1.81, "Al6–O62": 2.15, "Al8–Al33": 2.74, "Al8–O58": 1.89, "Al8–O218": 1.99, "Al11–O121": 1.9, "Al11–N237": 1.94, "Al13–O178": 1.86, "Al18–O92": 2.19, "Al22–N236": 1.83, "Al30–N237": 1.95, "Al31–N237": 2.12, "Al32–N237": 1.86, "Al51–O73": 1.9, "Al52–N236": 1.86, "Si148–N236": 1.67}, "broken_bonds_angstrom": {"Al4–O178": 2.81, "Al5–O99": 2.84, "Al8–O116": 3.62, "Al30–O175": 3.23, "Al33–O58": 2.86, "Al37–O197": 3.05, "Al39–O206": 3.12, "Al51–O114": 2.39}}]}, "charge −4": {"HSE06": [{"eV_higher": 0.05, "net_spin_moment_mu_B": 0, "new_bonds_angstrom": {"Al3–O74": 2.06, "Al4–O196": 2.05, "Al4–O206": 2.06, "Al5–O89": 1.77, "Al8–O58": 1.88, "Al8–O218": 1.88, "Al9–O178": 1.75, "Al11–O121": 1.98, "Al11–N237": 1.96, "Al13–O178": 1.76, "Al14–O99": 2.06, "Al15–O217": 2.1, "Al18–O92": 2.0, "Al22–N236": 1.82, "Al30–N237": 1.9, "Al31–N237": 1.93, "Al32–N237": 1.95, "Al33–O113": 2.1, "Al39–O58": 1.9, "Al45–O106": 2.09, "Al51–O73": 1.86, "Al51–O113": 1.95, "Al52–O129": 1.83, "Al52–N236": 1.8, "Si148–N236": 1.65}, "broken_bonds_angstrom": {"Al4–O178": 3.38, "Al5–O99": 3.04, "Al8–O116": 3.98, "Al9–O113": 3.24, "Al9–O205": 3.34, "Al18–O217": 2.51, "Al22–O129": 2.72, "Al23–O58": 2.35, "Al30–O175": 3.3, "Al31–O64": 2.7, "Al32–O223": 3.19, "Al33–O58": 3.26, "Al37–O197": 2.97, "Al39–O206": 3.35, "Al45–O73": 2.83, "Al51–O114": 3.16, "Al52–O62": 3.97, "Al52–O178": 4.14}}], "r²SCAN": [{"eV_higher": 0.05, "net_spin_moment_mu_B": 0, "new_bonds_angstrom": {"Al4–O196": 2.06, "Al4–O206": 2.05, "Al5–O89": 1.78, "Al8–O58": 1.89, "Al8–O218": 1.88, "Al9–O178": 1.76, "Al11–O121": 1.99, "Al11–N237": 1.97, "Al13–O178": 1.76, "Al15–O217": 2.07, "Al18–O92": 2.03, "Al22–N236": 1.83, "Al30–N237": 1.9, "Al31–N237": 1.92, "Al32–N237": 1.95, "Al33–O113": 2.12, "Al39–O58": 1.91, "Al45–O106": 2.14, "Al51–O73": 1.87, "Al51–O113": 1.96, "Al52–O129": 1.83, "Al52–N236": 1.8, "Si148–N236": 1.66}, "broken_bonds_angstrom": {"Al4–O178": 3.4, "Al5–O99": 2.9, "Al8–O116": 3.99, "Al9–O113": 3.26, "Al9–O205": 3.35, "Al18–O217": 2.53, "Al22–O129": 2.74, "Al23–O58": 2.34, "Al30–O175": 3.25, "Al31–O64": 2.68, "Al32–O223": 3.12, "Al33–O58": 3.25, "Al37–O197": 3.02, "Al39–O206": 3.35, "Al45–O73": 2.83, "Al51–O114": 3.14, "Al52–O62": 3.97, "Al52–O178": 4.13}}, {"eV_higher": 1.89, "net_spin_moment_mu_B": 0, "new_bonds_angstrom": {"Al5–O89": 1.81, "Al8–Al33": 2.83, "Al8–O58": 1.94, "Al8–O218": 1.95, "Al11–O121": 1.98, "Al11–N237": 2.08, "Al13–O178": 1.89, "Al18–O92": 2.17, "Al22–N236": 1.87, "Al30–N237": 1.91, "Al31–N237": 1.98, "Al32–N237": 1.86, "Al51–O73": 1.86, "Al52–N236": 1.87, "Si148–N236": 1.67}, "broken_bonds_angstrom": {"Al4–O178": 2.84, "Al5–O99": 2.77, "Al8–O116": 3.6, "Al30–O175": 3.13, "Al33–O58": 2.88, "Al37–O197": 3.0, "Al51–O114": 2.62, "Al52–O62": 3.14}}]}}, "charges_tried_and_not_held_with_the_passivant": {"HSE06": {"+4": "the charge or a change of bonds went elsewhere in the stack"}, "r²SCAN": {"+4": "a hole lay in the stack's own filled states, wholly or in part", "+3": "a hole lay in the stack's own filled states, wholly or in part"}}, "run_times": ["r²SCAN relaxation in our DFT code, 23 runs (234 to 235 atoms): 40 to 404 s each on 16 vCPUs (AMD EPYC, Intel Xeon).", "search of the defect's forms with the learned potential PET-MAD, 4 runs (234 atoms): 261 to 1,128 s each on 16 vCPUs (AMD EPYC, Intel Xeon).", "r²SCAN single point with a search for lower states in our DFT code, 6 runs (234 to 235 atoms): 66 to 151 s each on 16 vCPUs (AMD EPYC, AMD EPYC 9755).", "r²SCAN rough single points on the proposed forms in our DFT code, 12 runs (234 atoms): 14 to 164 s each on 16 vCPUs (AMD EPYC, AMD EPYC 9755, Intel Xeon, Intel Xeon 6975P-C).", "relaxations with a learned potential, and not DFT, 20 runs (234 atoms): 8 to 21 s each on one shared H100.", "HSE06 relaxation in our DFT code (235 atoms): 16 s on one H200.", "HSE06 single point with a search for lower states in our DFT code (235 atoms): 25 s on one H200.", "HSE06 relaxation in our DFT code, 5 runs (234 atoms): 133 to 715 s each on 16 vCPUs (AMD EPYC, Intel Xeon).", "HSE06 single point with a search for lower states in our DFT code, 3 runs (234 atoms): 615 to 884 s each on 16 vCPUs (AMD EPYC, Intel Xeon).", "r²SCAN relaxation in our DFT code, 78 runs (234 to 235 atoms): 10 to 27 s each on one H100.", "r²SCAN single point with a search for lower states in our DFT code, 7 runs (234 atoms): 10 to 13 s each on one H100.", "HSE06 relaxation in our DFT code, 14 runs (234 atoms): 13 to 68 s each on one H100.", "HSE06 single point with a search for lower states in our DFT code, 10 runs (234 atoms): 24 to 35 s each on one H100.", "HISS single point with a search for lower states in our DFT code (234 atoms): 1,098 s on 16 vCPUs (Intel Xeon).", "HISS single point with a search for lower states in our DFT code, 3 runs (234 to 235 atoms): 36 to 64 s each on one H200.", "TASK single point with a search for lower states in our DFT code, 4 runs (234 to 235 atoms): 71 to 227 s each on 16 vCPUs (AMD EPYC, Intel Xeon).", "HISS single point with a search for lower states in our DFT code, 8 runs (234 atoms): 38 to 47 s each on one H100.", "TASK single point with a search for lower states in our DFT code, 8 runs (234 atoms): 10 to 13 s each on one H100."]}